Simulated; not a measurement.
{"series": "Core levels after adsorption of EtSH on amorphous Al₂O₃", "what_changes": "how the surface is ended", "about": "These values are gathered from the members' own records, and the series may have further members that aren't given here. A pair of members is compared in the methods that have both. The methods disagree on it if two put it in opposite orders, each by more than any stated margin, and it's otherwise too close to tell if one is within that margin. Signs are counted likewise. A percentage is null where the mean size is within the margin. Agreement between methods doesn't show that they're right.", "quantities": [{"quantity": "S 2p3/2 binding energy from the clean face's vacuum level, in eV", "methods_and_checks": ["Plane-wave PAW DFT in VASP 6.6.1, as the difference of total energies with and without a core hole, corrected on a surface for the hole's periodic images. Each functional takes the same structure, which r²SCAN+rVV10 in our DFT code relaxed, mostly from a learned potential's proposal. Each element's binding energies are tied to one measured line, so the functionals' agreement on their size shows little, and it's their changes between members that test them. The runs have a frozen core, and on our test molecules r²SCAN's 2p shifts of Al, Si, P and S were on average 6 to 7% larger than all-electron PySCF's, by up to 0.6 eV, and some metals' were off by as large a share or more. A small shift whose initial- and final-state parts nearly cancel can be off by a larger one. A member with unlike atoms of an element gives the sort that its note names. Unless the quantity names an element, that atom can be of another element from one member to the next, as the one that binds comes first. Outside metals each face has its own zero, its vacuum level, so a change of binding energy between faces includes that of their potentials, and spectra wouldn't show it as it stands. Members can differ in their site and coverage, and their own records have the known errors."], "members": [{"member": "bare amorphous Al₂O₃", "note": "2p3/2 of S in EtSH, bonded to H and C, and to Al of the surface; its sort is unchecked against measurements", "r²SCAN": 170.36, "HSE06": 170.42, "PBEsol": 170.3}, {"member": "amorphous Al₂O₃ with 7.2 F per nm²", "note": "2p3/2 of S in EtSH, bonded to H and C, and to Al of the surface; its sort is unchecked against measurements", "r²SCAN": 170.52, "HSE06": 170.59, "PBEsol": 170.48}, {"member": "amorphous Al₂O₃ with 7.2 OH per nm²", "note": "2p3/2 of S in EtSH, bonded to H and C, and to Al of the surface; its sort is unchecked against measurements", "r²SCAN": 169.42, "HSE06": 169.47, "PBEsol": 169.36}], "agreement": {"margin": 0.1, "all methods": {"on_each_member's_sign": {"agree": 3, "disagree": 0}, "on_each_pair's_order": {"agree": 3, "disagree": 0}}, "HSE06 against r²SCAN": {"on_each_member's_sign": {"agree": 3, "disagree": 0}, "on_each_pair's_order": {"agree": 3, "disagree": 0}, "mean_difference": 0.06, "mean_absolute_difference_as_percent_of_the_mean_size": 0.0, "mean_absolute_difference_in_changes_between_members_as_percent_of_their_mean_size": 1.8}, "PBEsol against r²SCAN": {"on_each_member's_sign": {"agree": 3, "disagree": 0}, "on_each_pair's_order": {"agree": 3, "disagree": 0}, "mean_difference": -0.0533, "mean_absolute_difference_as_percent_of_the_mean_size": 0.0, "mean_absolute_difference_in_changes_between_members_as_percent_of_their_mean_size": 1.8}}}, {"quantity": "shift from free EtSH's S bonded to H and C, in eV", "methods_and_checks": ["Plane-wave PAW DFT in VASP 6.6.1, as the difference of total energies with and without a core hole, corrected on a surface for the hole's periodic images. Each functional takes the same structure, which r²SCAN+rVV10 in our DFT code relaxed, mostly from a learned potential's proposal. Each element's binding energies are tied to one measured line, so the functionals' agreement on their size shows little, and it's their changes between members that test them. The runs have a frozen core, and on our test molecules r²SCAN's 2p shifts of Al, Si, P and S were on average 6 to 7% larger than all-electron PySCF's, by up to 0.6 eV, and some metals' were off by as large a share or more. A small shift whose initial- and final-state parts nearly cancel can be off by a larger one. A member with unlike atoms of an element gives the sort that its note names. Unless the quantity names an element, that atom can be of another element from one member to the next, as the one that binds comes first. Outside metals each face has its own zero, its vacuum level, so a change of binding energy between faces includes that of their potentials, and spectra wouldn't show it as it stands. Members can differ in their site and coverage, and their own records have the known errors."], "members": [{"member": "bare amorphous Al₂O₃", "note": "2p3/2 of S in EtSH, bonded to H and C, and to Al of the surface; counted from free EtSH's S bonded to H and C; its sort is unchecked against measurements", "r²SCAN": 1.19, "HSE06": 1.23, "PBEsol": 1.08}, {"member": "amorphous Al₂O₃ with 7.2 F per nm²", "note": "2p3/2 of S in EtSH, bonded to H and C, and to Al of the surface; counted from free EtSH's S bonded to H and C; its sort is unchecked against measurements", "r²SCAN": 1.35, "HSE06": 1.39, "PBEsol": 1.26}, {"member": "amorphous Al₂O₃ with 7.2 OH per nm²", "note": "2p3/2 of S in EtSH, bonded to H and C, and to Al of the surface; counted from free EtSH's S bonded to H and C; its sort is unchecked against measurements", "r²SCAN": 0.24, "HSE06": 0.28, "PBEsol": 0.14}], "agreement": {"margin": 0.1, "all methods": {"on_each_member's_sign": {"agree": 3, "disagree": 0}, "on_each_pair's_order": {"agree": 3, "disagree": 0}}, "HSE06 against r²SCAN": {"on_each_member's_sign": {"agree": 3, "disagree": 0}, "on_each_pair's_order": {"agree": 3, "disagree": 0}, "mean_difference": 0.04, "mean_absolute_difference_as_percent_of_the_mean_size": 4.3, "mean_absolute_difference_in_changes_between_members_as_percent_of_their_mean_size": 0.0}, "PBEsol against r²SCAN": {"on_each_member's_sign": {"agree": 3, "disagree": 0}, "on_each_pair's_order": {"agree": 3, "disagree": 0}, "mean_difference": -0.1, "mean_absolute_difference_as_percent_of_the_mean_size": 10.8, "mean_absolute_difference_in_changes_between_members_as_percent_of_their_mean_size": 1.8}}}, {"quantity": "C 1s binding energy from the clean face's vacuum level, in eV", "methods_and_checks": ["Plane-wave PAW DFT in VASP 6.6.1, as the difference of total energies with and without a core hole, corrected on a surface for the hole's periodic images. Each functional takes the same structure, which r²SCAN+rVV10 in our DFT code relaxed, mostly from a learned potential's proposal. Each element's binding energies are tied to one measured line, so the functionals' agreement on their size shows little, and it's their changes between members that test them. The runs have a frozen core, and on our test molecules r²SCAN's 2p shifts of Al, Si, P and S were on average 6 to 7% larger than all-electron PySCF's, by up to 0.6 eV, and some metals' were off by as large a share or more. A small shift whose initial- and final-state parts nearly cancel can be off by a larger one. A member with unlike atoms of an element gives the sort that its note names. Unless the quantity names an element, that atom can be of another element from one member to the next, as the one that binds comes first. Outside metals each face has its own zero, its vacuum level, so a change of binding energy between faces includes that of their potentials, and spectra wouldn't show it as it stands. Members can differ in their site and coverage, and their own records have the known errors."], "members": [{"member": "bare amorphous Al₂O₃", "note": "1s of C in EtSH, bonded to 2 H, C and S; its sort is unchecked against measurements", "r²SCAN": 291.85, "HSE06": 291.92, "PBEsol": 291.79}, {"member": "amorphous Al₂O₃ with 7.2 F per nm²", "note": "1s of C in EtSH, bonded to 2 H, C and S; its sort is unchecked against measurements", "r²SCAN": 292.22, "HSE06": 292.28, "PBEsol": 292.19}, {"member": "amorphous Al₂O₃ with 7.2 OH per nm²", "note": "1s of C in EtSH, bonded to 2 H, C and S; its sort is unchecked against measurements", "r²SCAN": 291.27, "HSE06": 291.33, "PBEsol": 291.21}], "agreement": {"margin": 0.1, "all methods": {"on_each_member's_sign": {"agree": 3, "disagree": 0}, "on_each_pair's_order": {"agree": 3, "disagree": 0}}, "HSE06 against r²SCAN": {"on_each_member's_sign": {"agree": 3, "disagree": 0}, "on_each_pair's_order": {"agree": 3, "disagree": 0}, "mean_difference": 0.0633, "mean_absolute_difference_as_percent_of_the_mean_size": 0.0, "mean_absolute_difference_in_changes_between_members_as_percent_of_their_mean_size": 1.1}, "PBEsol against r²SCAN": {"on_each_member's_sign": {"agree": 3, "disagree": 0}, "on_each_pair's_order": {"agree": 3, "disagree": 0}, "mean_difference": -0.05, "mean_absolute_difference_as_percent_of_the_mean_size": 0.0, "mean_absolute_difference_in_changes_between_members_as_percent_of_their_mean_size": 3.2}}}, {"quantity": "shift from free EtSH's C bonded to 2 H, C and S, in eV", "methods_and_checks": ["Plane-wave PAW DFT in VASP 6.6.1, as the difference of total energies with and without a core hole, corrected on a surface for the hole's periodic images. Each functional takes the same structure, which r²SCAN+rVV10 in our DFT code relaxed, mostly from a learned potential's proposal. Each element's binding energies are tied to one measured line, so the functionals' agreement on their size shows little, and it's their changes between members that test them. The runs have a frozen core, and on our test molecules r²SCAN's 2p shifts of Al, Si, P and S were on average 6 to 7% larger than all-electron PySCF's, by up to 0.6 eV, and some metals' were off by as large a share or more. A small shift whose initial- and final-state parts nearly cancel can be off by a larger one. A member with unlike atoms of an element gives the sort that its note names. Unless the quantity names an element, that atom can be of another element from one member to the next, as the one that binds comes first. Outside metals each face has its own zero, its vacuum level, so a change of binding energy between faces includes that of their potentials, and spectra wouldn't show it as it stands. Members can differ in their site and coverage, and their own records have the known errors."], "members": [{"member": "bare amorphous Al₂O₃", "note": "1s of C in EtSH, bonded to 2 H, C and S; counted from free EtSH's C bonded to 2 H, C and S; its sort is unchecked against measurements", "r²SCAN": 0.31, "HSE06": 0.37, "PBEsol": 0.21}, {"member": "amorphous Al₂O₃ with 7.2 F per nm²", "note": "1s of C in EtSH, bonded to 2 H, C and S; counted from free EtSH's C bonded to 2 H, C and S; its sort is unchecked against measurements", "r²SCAN": 0.68, "HSE06": 0.73, "PBEsol": 0.61}, {"member": "amorphous Al₂O₃ with 7.2 OH per nm²", "note": "1s of C in EtSH, bonded to 2 H, C and S; counted from free EtSH's C bonded to 2 H, C and S; its sort is unchecked against measurements", "r²SCAN": -0.27, "HSE06": -0.22, "PBEsol": -0.37}], "agreement": {"margin": 0.1, "all methods": {"on_each_member's_sign": {"agree": 3, "disagree": 0}, "on_each_pair's_order": {"agree": 3, "disagree": 0}}, "HSE06 against r²SCAN": {"on_each_member's_sign": {"agree": 3, "disagree": 0}, "on_each_pair's_order": {"agree": 3, "disagree": 0}, "mean_difference": 0.0533, "mean_absolute_difference_as_percent_of_the_mean_size": 12.7, "mean_absolute_difference_in_changes_between_members_as_percent_of_their_mean_size": 1.1}, "PBEsol against r²SCAN": {"on_each_member's_sign": {"agree": 3, "disagree": 0}, "on_each_pair's_order": {"agree": 3, "disagree": 0}, "mean_difference": -0.09, "mean_absolute_difference_as_percent_of_the_mean_size": 21.4, "mean_absolute_difference_in_changes_between_members_as_percent_of_their_mean_size": 3.2}}}, {"quantity": "shift from free EtSH's C bonded to 3 H and C, in eV", "methods_and_checks": ["Plane-wave PAW DFT in VASP 6.6.1, as the difference of total energies with and without a core hole, corrected on a surface for the hole's periodic images. Each functional takes the same structure, which r²SCAN+rVV10 in our DFT code relaxed, mostly from a learned potential's proposal. Each element's binding energies are tied to one measured line, so the functionals' agreement on their size shows little, and it's their changes between members that test them. The runs have a frozen core, and on our test molecules r²SCAN's 2p shifts of Al, Si, P and S were on average 6 to 7% larger than all-electron PySCF's, by up to 0.6 eV, and some metals' were off by as large a share or more. A small shift whose initial- and final-state parts nearly cancel can be off by a larger one. A member with unlike atoms of an element gives the sort that its note names. Unless the quantity names an element, that atom can be of another element from one member to the next, as the one that binds comes first. Outside metals each face has its own zero, its vacuum level, so a change of binding energy between faces includes that of their potentials, and spectra wouldn't show it as it stands. Members can differ in their site and coverage, and their own records have the known errors."], "members": [{"member": "bare amorphous Al₂O₃", "note": "1s of C in EtSH, bonded to 3 H and C; counted from free EtSH's C bonded to 3 H and C; its sort is unchecked against measurements", "r²SCAN": 0.07, "HSE06": 0.09, "PBEsol": -0.01}, {"member": "amorphous Al₂O₃ with 7.2 F per nm²", "note": "1s of C in EtSH, bonded to 3 H and C; counted from free EtSH's C bonded to 3 H and C; its sort is unchecked against measurements", "r²SCAN": 0.37, "HSE06": 0.38, "PBEsol": 0.29}, {"member": "amorphous Al₂O₃ with 7.2 OH per nm²", "note": "1s of C in EtSH, bonded to 3 H and C; counted from free EtSH's C bonded to 3 H and C; its sort is unchecked against measurements", "r²SCAN": -0.65, "HSE06": -0.63, "PBEsol": -0.73}], "agreement": {"margin": 0.1, "all methods": {"on_each_member's_sign": {"agree": 2, "disagree": 0, "too_close_to_tell": 1}, "on_each_pair's_order": {"agree": 3, "disagree": 0}}, "HSE06 against r²SCAN": {"on_each_member's_sign": {"agree": 2, "disagree": 0, "too_close_to_tell": 1}, "on_each_pair's_order": {"agree": 3, "disagree": 0}, "mean_difference": 0.0167, "mean_absolute_difference_as_percent_of_the_mean_size": 4.6, "mean_absolute_difference_in_changes_between_members_as_percent_of_their_mean_size": 1.0}, "PBEsol against r²SCAN": {"on_each_member's_sign": {"agree": 2, "disagree": 0, "too_close_to_tell": 1}, "on_each_pair's_order": {"agree": 3, "disagree": 0}, "mean_difference": -0.08, "mean_absolute_difference_as_percent_of_the_mean_size": 22.0, "mean_absolute_difference_in_changes_between_members_as_percent_of_their_mean_size": 0.0}}}, {"quantity": "shift from the substrate's own line, of a surface atom that the species has changed, in eV", "methods_and_checks": ["Plane-wave PAW DFT in VASP 6.6.1, as the difference of total energies with and without a core hole, corrected on a surface for the hole's periodic images. Each functional takes the same structure, which r²SCAN+rVV10 in our DFT code relaxed, mostly from a learned potential's proposal. Each element's binding energies are tied to one measured line, so the functionals' agreement on their size shows little, and it's their changes between members that test them. The runs have a frozen core, and on our test molecules r²SCAN's 2p shifts of Al, Si, P and S were on average 6 to 7% larger than all-electron PySCF's, by up to 0.6 eV, and some metals' were off by as large a share or more. A small shift whose initial- and final-state parts nearly cancel can be off by a larger one. A member with unlike atoms of an element gives the sort that its note names. Unless the quantity names an element, that atom can be of another element from one member to the next, as the one that binds comes first. Outside metals each face has its own zero, its vacuum level, so a change of binding energy between faces includes that of their potentials, and spectra wouldn't show it as it stands. Members can differ in their site and coverage, and their own records have the known errors."], "members": [{"member": "bare amorphous Al₂O₃", "note": "2p3/2 of surface Al bonded to 3 O, and to S of the species; its sort is unchecked against measurements", "r²SCAN": -0.7, "HSE06": -0.67, "PBEsol": -0.61}, {"member": "amorphous Al₂O₃ with 7.2 F per nm²", "note": "2p3/2 of surface Al bonded to F and 4 O, and to S of the species; its sort is unchecked against measurements", "r²SCAN": 0.4, "HSE06": 0.39, "PBEsol": 0.34}, {"member": "amorphous Al₂O₃ with 7.2 OH per nm²", "note": "2p3/2 of surface Al bonded to 5 O, and to S of the species; its sort is unchecked against measurements", "r²SCAN": 0.63, "HSE06": 0.65, "PBEsol": 0.6}], "agreement": {"margin": 0.1, "all methods": {"on_each_member's_sign": {"agree": 3, "disagree": 0}, "on_each_pair's_order": {"agree": 3, "disagree": 0}}, "HSE06 against r²SCAN": {"on_each_member's_sign": {"agree": 3, "disagree": 0}, "on_each_pair's_order": {"agree": 3, "disagree": 0}, "mean_difference": 0.0133, "mean_absolute_difference_as_percent_of_the_mean_size": 3.5, "mean_absolute_difference_in_changes_between_members_as_percent_of_their_mean_size": 3.0}, "PBEsol against r²SCAN": {"on_each_member's_sign": {"agree": 3, "disagree": 0}, "on_each_pair's_order": {"agree": 3, "disagree": 0}, "mean_difference": 0.0, "mean_absolute_difference_as_percent_of_the_mean_size": 10.4, "mean_absolute_difference_in_changes_between_members_as_percent_of_their_mean_size": 11.3}}}]}